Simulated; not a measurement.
{"formula": "SrTe", "space_group": "Fm-3m", "property": "the gap's shift by zero-point motion and by warming, and its slope", "method": {"name": "the gap with temperature, starting from the crystal as relaxed in r²SCAN+rVV10", "program": "VASP 6.6.1; our DFT code; the learned potential PET-OMAD; the learned potential PET-MAD", "settings": {"functional": "r2SCAN"}, "run_in": "r²SCAN", "by_quantity": ["band gap: r²SCAN+rVV10's gap plus its shift to 300 K, by r²SCAN's harmonic phonons, and in part a learned potential's expansion of a structure that it relaxed and DFT didn't", "slope of the gap with temperature, zero-point shift of the gap: r²SCAN's harmonic phonons, and in part a learned potential's expansion of a structure that it relaxed and DFT didn't"], "in_general": "Second-order perturbation theory (Allen, Heine and Cardona, non-adiabatic) shifts the ground state's band edges by PBEsol's or r²SCAN's harmonic phonons, corrected for long polar waves. Thermal expansion comes from a learned potential, which relaxes the crystal itself, and its effect from the ground state's method. Anharmonicity, spin–orbit coupling and excitons are omitted. PBE's zero-point shifts mostly lie within 25% of measured ones (Miglio and others, 2020), and slopes are usually too gentle. A run that names no functional takes r²SCAN where the tool allows that for the crystal, and otherwise PBEsol. In our tests on 15 crystals, r²SCAN's zero-point shifts were 40% over measured ones at the median. PBEsol's shifts are ABINIT's or Quantum ESPRESSO 7.5's, with our own pseudopotentials. r²SCAN's are VASP's, from displaced supercells. Our scripts join the sums and work out α, the expansion, supercells' force constants and, outside ABINIT, the longest waves."}, "caution": "Some of these results are doubtful; see the notes after them.", "values": {"zero-point_shift_of_the_gap_with_r²SCAN's_phonons_in_meV": -57, "shift_of_the_gap_at_300_K_from_the_static_crystal's_with_r²SCAN's_phonons_in_meV": -94, "change_of_the_gap_with_temperature_near_300_K_with_r²SCAN's_phonons_in_meV/K": -0.191, "change_of_the_gap_with_temperature_near_300_K_at_a_fixed_lattice_with_r²SCAN's_phonons_in_meV/K": -0.314, "zero-point_shift_of_the_gap_at_a_fixed_lattice_with_r²SCAN's_phonons_in_meV": -67, "shift_of_the_gap_at_300_K_at_a_fixed_lattice_with_r²SCAN's_phonons_in_meV": -134, "band_gap_at_300_K_with_r²SCAN's_phonons_in_eV": 1.99, "Fröhlich_coupling_α_of_the_more_strongly_coupled_carrier_with_r²SCAN's_phonons": 1.6}, "structure": {"cell": {"a": 6.666}, "sites": [["Sr", "4a", 0, 0, 0], ["Te", "4b", 0.5, 0.5, 0.5]], "relaxed_in": "r²SCAN+rVV10", "starting_structure": "a calculated one from the Materials Project"}, "notes_on_the_results": {"notes": ["The gap with temperature, by the non-adiabatic theory of Allen, Heine and Cardona in VASP, with r²SCAN's electrons and harmonic phonons in the ground state's own cell. Between the ground state's band edges this calculation has a gap of 2.12 eV.", "At a fixed lattice, zero-point motion moves the valence edge (at Γ) by +38 meV and the conduction edge (at X) by −30, and so the gap by −67. At 300 K these are +85, −49 and −134 meV.", "For comparison, the long-range field of polar phonons alone would bind a hole by 34 meV (α = 1.6, with ⟨√m⟩² = 0.53 electron masses), and an electron by 29 meV (α = 1.4, with ⟨√m⟩² = 0.39 electron masses). That is Fröhlich's αħω, with ε∞ = 5.4, ε₀ = 10.1 and a mean polar phonon of 21 meV. The Born charges and ε∞ are by perturbation theory in our DFT code, with r²SCAN.", "The phonons' mean energy is 12 meV. The atoms' root mean square displacements along one axis at 0 and 300 K are, in pm: Sr 4.6 and 11.2; Te 4.1 and 10.8.", "The thermal expansion is by the quasi-harmonic approximation to first order, in the learned potential PET-OMAD, on a structure that the potential relaxed and DFT didn't. Put on the ground state's own cell, it changes the volume by +0.40% at 0 K and +1.63% at 300 K. In r²SCAN+rVV10 that moves the gap by +10 and +40 meV, with a slope of +0.123 meV/K near 300 K. A second learned potential, PET-MAD, gives its own expansion, likewise of a structure that it relaxed, by which the gap in r²SCAN+rVV10 moves by +8 and +34 meV, with a slope of +0.105 meV/K. Such potentials' expansions are typically 10 to 20% off measurement.", "In all, the gap lies −57 meV from the static crystal's at 0 K, and −94 meV at 300 K. Near 300 K it changes by −0.191 meV/K: −0.314 by vibrations and +0.123 by expansion. With r²SCAN+rVV10's static gap of 2.08 eV, that leaves 1.99 eV at 300 K.", "The phonons were calculated in one supercell, of 54 atoms and with one wave vector for its electrons, and interpolated to a mesh of 24×24×24, with a correction for longer polar waves. Halving that mesh moves the shifts at 0 and 300 K by 18 and 3 meV, and the slope by 0.10 meV/K, so they are rough. The sum's broadening, of 20 meV, makes the polar phonons' part of the slope a tenth or two too steep. Spin–orbit coupling is left out, which with Te can change an edge and its shift."], "on_the_method": {"caveats": ["The phonons were calculated in one supercell, of 54 atoms and with one wave vector for its electrons, and interpolated to a mesh of 24×24×24, with a correction for longer polar waves. Halving that mesh moves the shifts at 0 and 300 K by 18 and 3 meV, and the slope by 0.10 meV/K, so they are rough.", "A second learned potential, PET-MAD, gives its own expansion, likewise of a structure that it relaxed, by which the gap in r²SCAN+rVV10 moves by +8 and +34 meV, with a slope of +0.105 meV/K. Such potentials' expansions are typically 10 to 20% off measurement."]}}, "run_times": {"this_calculation": ["Our DFT code, r²SCAN single point (2 atoms, 6×6×6 k-mesh): 2 s on 4 vCPUs (Intel Xeon).", "Our DFT code, r²SCAN DFPT permittivity and Born charges with their ground state (2 atoms, 6×6×6 k-mesh, 6×6×6 k-mesh for the field's response in a reduced basis): 12 s on 4 vCPUs (AMD EPYC 9R45).", "The learned potential PET-OMAD, relaxation, and quasi-harmonic phonons in supercells (2-atom unit cell): 27 s on 4 vCPUs (AMD EPYC).", "Our DFT code, r²SCAN+rVV10 single point, 7 runs (2 atoms, 8×8×8 k-mesh): 4 s each on 4 vCPUs (Intel Xeon), summing to 28 s.", "Our DFT code, r²SCAN+rVV10 single point with band energies, 7 runs (2 atoms, 5×5×5 k-mesh, bands at 20 k-points): 4 to 5 s each on 4 vCPUs (Intel Xeon), summing to 29 s.", "The learned potential PET-MAD, relaxation, and quasi-harmonic phonons in supercells (2-atom unit cell): 31 s on 4 vCPUs (AMD EPYC)."]}}